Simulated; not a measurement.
{"formula": "MoCo4Ni15", "space_group": "P4/mmm", "property": "electric field gradients and quadrupole couplings", "method": {"name": "r²SCAN", "program": "our DFT code", "known_error": "These runs use our DFT code's usual PAW data, as the ground state did."}, "notes": ["The gradients are for atoms at rest. Vzz is the tensor's principal value of largest size. A coupling is the size of eQVzz/h, for the isotope's tabulated quadrupole moment Q (Stone, IAEA, INDC(NDS)-0833, 2021). A site's number counts its element's sites in the structure's order.", "The gradients are those of the magnetic state, whose order, uneven filling of the orbitals or slight distortion can give a site a gradient or an asymmetry that the structure's symmetry forbids. Where it makes a site's atoms differ, the largest is given. An NQR line leaves out the hyperfine field of that order, which would split it.", "The remaining notes are on the crystal's structure and ground state.", "r²SCAN puts the magnetic metals Cr, Fe and Co too low in energy beside many of their compounds, so one that has been made can seem unstable, most of all where that element is among its competing phases.", "r²SCAN can give a metal moments that are too large, or that the real one lacks, and can choose the wrong order."], "caution": "Some of these results are doubtful; see the notes after them.", "structure": {"cell": {"a": 3.516, "c": 17.566}, "sites": [["Mo", "1a", 0, 0, 0], ["Co", "2g", 0, 0, 0.2056], ["Co", "2g", 0, 0, 0.4012], ["Ni", "1c", 0.5, 0.5, 0], ["Ni", "2e", 0, 0.5, 0.5], ["Ni", "2h", 0.5, 0.5, 0.2032], ["Ni", "2h", 0.5, 0.5, 0.4012], ["Ni", "4i", 0, 0.5, 0.1033], ["Ni", "4i", 0, 0.5, 0.303]], "relaxed_in": "r²SCAN", "starting_structure": "a calculated one from the Alexandria database"}, "values": {"sites": {"Mo": {"Vzz_1e21_V_per_m2": 1.56, "asymmetry": 0.0, "isotope": "95Mo", "quadrupole_coupling_size_MHz": 0.828, "highest_NQR_line_MHz": 0.248}, "Co1": {"Vzz_1e21_V_per_m2": -2.41, "asymmetry": 0.0, "Vzz_axis": "along c", "isotope": "59Co", "quadrupole_coupling_size_MHz": 24.5, "highest_NQR_line_MHz": 5.25}, "Co2": {"Vzz_1e21_V_per_m2": 0.47, "asymmetry": 0.0, "Vzz_axis": "along c", "isotope": "59Co", "quadrupole_coupling_size_MHz": 4.81, "highest_NQR_line_MHz": 1.03}, "Ni1": {"Vzz_1e21_V_per_m2": -2.64, "asymmetry": 0.0, "isotope": "61Ni", "quadrupole_coupling_size_MHz": 10.3, "highest_NQR_line_MHz": 5.16}, "Ni2": {"Vzz_1e21_V_per_m2": -0.43, "asymmetry": 0.56, "isotope": "61Ni", "quadrupole_coupling_size_MHz": 1.7, "highest_NQR_line_MHz": 0.896}, "Ni3": {"Vzz_1e21_V_per_m2": -0.45, "asymmetry": 0.0, "isotope": "61Ni", "quadrupole_coupling_size_MHz": 1.76, "highest_NQR_line_MHz": 0.88}, "Ni4": {"Vzz_1e21_V_per_m2": 0.4, "asymmetry": 0.0, "isotope": "61Ni", "quadrupole_coupling_size_MHz": 1.57, "highest_NQR_line_MHz": 0.785}, "Ni5": {"Vzz_1e21_V_per_m2": -1.64, "asymmetry": 0.05, "isotope": "61Ni", "quadrupole_coupling_size_MHz": 6.43, "highest_NQR_line_MHz": 3.22}, "Ni6": {"Vzz_1e21_V_per_m2": -0.46, "asymmetry": 0.09, "isotope": "61Ni", "quadrupole_coupling_size_MHz": 1.82, "highest_NQR_line_MHz": 0.911}}}, "ground_state": {"method": "r²SCAN", "program": "our DFT code", "energy_above_hull_meV_per_atom": 45, "magnetic_order": "antiferromagnetic", "kind_of_order_is_decided_in_this_method": false}, "notes_on_the_results": {"notes": ["At Co2, a coarser mesh of k-points changes the gradient by 13%.", "The gradient at Ni1, Ni2, Ni3, Ni4, Ni5 and Ni6 is less sure than the known error says. In our repeats of gradients over 0.3 × 10²¹ V/m² that passed our other checks, our DFT code's and VASP's sizes differed by over a quarter at 17 of 48 sites of Ni, against 4% of the sites of most other elements.", "At Mo, Ni1, Ni2, Ni3, Ni4, Ni5 and Ni6, a coarser mesh of k-points may change the gradient by up to a quarter, or by 0.04 × 10²¹ V/m² where it is small.", "The remaining notes are on the crystal's structure and ground state.", "The magnetic order is undecided, since the lowest states are too close to rank with confidence."]}, "run_times": {"this_property": ["Our DFT code, r²SCAN single point with electric field gradients (40 atoms, 242 k-points, spin-polarised): 9.0 min on 16 vCPUs (Intel Xeon).", "Our DFT code, r²SCAN single point with electric field gradients on a coarser k-mesh as a check (40 atoms, 144 k-points, spin-polarised): 6.0 min on 16 vCPUs (Intel Xeon).", "Together these used 4.0 vCPU-hours."]}}